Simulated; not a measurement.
{"formula": "C11H9AgCl4N2O2", "space_group": "P2_1", "property": "Bader charges", "method": {"name": "r²SCAN+rVV10, with Bader's analysis of the density", "program": "our DFT code", "known_error": "In our tests on over 100 crystals, our DFT code's and VASP's mean charges of an element differed by 0.01 e in the median, and by about 0.3 e at most, in perchlorates, where our DFT code's match a calculation with all the electrons."}, "notes": ["Sites are numbered by element in the order of the structure's list, and are given only where an element's atoms differ by 0.05 e or more.", "A Bader charge is not an oxidation state: in a salt it's usually smaller, and in an alloy it also counts how the atoms share the space.", "Our own script averages the atoms' charges, and gives any maximum of the density on a bond between two like atoms of a non-metal or metalloid to those atoms.", "The remaining notes are on the crystal's structure and ground state.", "r²SCAN+rVV10 puts Cu's and Ag's filled d levels too high, so such a compound's gap is typically 0.6 to 1.1 eV too narrow, and can close."], "structure": {"cell": {"a": 8.328, "b": 5.549, "c": 14.834, "beta": 102}, "sites": [["Ag", "2a", 0.0819, -0.0022, 0.1148], ["C", "2a", 0.0363, 0.1083, 0.7386], ["C", "2a", 0.0615, 0.4513, 0.6457], ["C", "2a", 0.066, 0.2885, 0.1991], ["C", "2a", 0.1075, 0.9392, 0.393], ["C", "2a", 0.1352, 0.2861, 0.7122], ["C", "2a", 0.1323, 0.5941, 0.3001], ["C", "2a", 0.2061, 0.7593, 0.367], ["C", "2a", 0.2308, 0.8506, 0.8545], ["C", "2a", 0.259, 0.6112, 0.0656], ["C", "2a", 0.313, 0.3829, 0.0244], ["C", "2a", 0.3582, 0.3063, 0.276], ["O", "2a", 0.1054, 0.6627, 0.0449], ["O", "2a", 0.3629, 0.7392, 0.1165], ["N", "2a", 0.0713, 0.9177, 0.7995], ["N", "2a", 0.1899, 0.3955, 0.2599], ["H", "2a", 0.2125, 0.6816, 0.8878], ["H", "2a", 0.2093, 0.2937, 0.9798], ["H", "2a", 0.2761, -0.0133, 0.9064], ["H", "2a", 0.3188, 0.8251, 0.8105], ["H", "2a", 0.3558, 0.1408, 0.2361], ["H", "2a", 0.3674, 0.2581, 0.0794], ["H", "2a", 0.4081, 0.4231, 0.9856], ["H", "2a", 0.4031, 0.2671, 0.3487], ["H", "2a", 0.4366, 0.4396, 0.2527], ["Cl", "2a", 0.18, 0.6704, 0.6101], ["Cl", "2a", 0.1927, 0.1506, 0.4736], ["Cl", "2a", 0.3394, 0.3022, 0.7619], ["Cl", "2a", 0.41, 0.7404, 0.4187]], "relaxed_in": "r²SCAN+rVV10", "starting_structure": "a measured one from the Crystallography Open Database"}, "values": {"mean_charges_e": {"Ag": 0.53, "C": 0.43, "O": -1.25, "N": -1.32, "H": 0.06, "Cl": -0.18}, "charges_of_unlike_sites_e": {"C1": 0.47, "C2": 0.15, "C3": 0.94, "C4": 0.15, "C5": 0.16, "C6": 0.47, "C7": 0.16, "C8": 0.33, "C9": 1.7, "C10": -0.07, "C11": 0.31, "O1": -1.23, "O2": -1.28, "H1": 0.07, "H2": 0.02, "H3": 0.07, "H4": 0.06, "H5": 0.08, "H6": 0.04, "H7": 0.06, "H8": 0.06, "H9": 0.08}, "mean_basin_volumes_Å3": {"Ag": 22.1, "C": 8.4, "O": 16.4, "N": 10.6, "H": 6.2, "Cl": 27.6}}, "ground_state": {"method": "r²SCAN+rVV10", "program": "our DFT code", "energy_above_hull_meV_per_atom": 335, "magnetic_order": "none"}, "run_times": {"this_property": ["Our DFT code, r²SCAN+rVV10 single point with Bader charges (58 atoms, 60 k-points): 37 s on 16 vCPUs (AMD EPYC)."]}}